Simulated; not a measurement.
{"material": "amorphous Si₄₆Sn₁₅Te₃₉", "nominal_atomic_percent": {"Si": 46.0, "Sn": 15.0, "Te": 39.0}, "how_its_cells_were_made": "A learned potential (a NEP) cooled 6 melts of about 100 atoms (starting temperature 1200 K) at 0.7 K/ps, under 0.3 GPa, and another, PET-MAD, annealed them. VASP, in r²SCAN+rVV10 without spin, then relaxed each glass's atoms and volume at 0 K. The melts were cooled under a load, which was chosen to bring six trial glasses near their measured densities. So fast a quench leaves more disorder than a real glass has, and the composition may really crystallise or unmix.", "cell": "Number 6 of 6. One cell's values scatter about the glass's.", "atoms_in_the_cell": {"Si": 46, "Sn": 15, "Te": 39}, "structure": {"method": "A learned potential's quench, last relaxed in r²SCAN+rVV10 by our DFT code.", "cubic_cell_side_angstrom": 14.292, "positions_angstrom": {"Si": [[3.59, 12.22, 2.01], [5.35, 3.08, 5.16], [4.35, 3.09, 9.84], [8.82, 13.01, 0.79], [5.6, 0.24, 0.37], [5.97, 7.19, 0.2], [6.01, 1.1, 6.16], [5.11, 10.94, 0.82], [12.61, 6.63, 3.54], [12.15, 1.28, 2.01], [6.19, 13.86, 4.35], [5.19, 4.83, 8.44], [8.44, 4.11, 6.94], [1.84, 0.69, 11.03], [10.19, 4.61, 5.47], [6.29, 4.79, 6.39], [6.7, 12.5, 14.22], [4.27, 12.47, 4.33], [5.75, 10.17, 11.66], [3.13, 13.53, 12.38], [5.88, 3.17, 2.9], [5.84, 1.49, 10.84], [8.14, 1.74, 7.04], [4.02, 10.02, 13.23], [3.54, 11.05, 7.93], [4.88, 12.79, 8.7], [6.25, 1.91, 13.14], [9.8, 3.98, 3.26], [8.56, 0.84, 1.66], [11.01, 6.43, 9.2], [10.49, 13.09, 13.43], [5.04, 13.58, 10.94], [11.01, 6.79, 5.24], [3.37, 14.02, 0.45], [2.82, 1.51, 8.97], [10.15, 1.67, 3.12], [9.04, 5.0, 9.05], [6.41, 0.95, 2.44], [6.74, 12.3, 11.89], [11.65, 4.95, 2.13], [14.01, 8.0, 7.46], [4.13, 10.46, 5.66], [4.16, 0.28, 7.42], [3.4, 4.11, 11.75], [3.8, 7.67, 13.62], [11.68, 7.7, 7.31]], "Sn": [[9.87, 8.45, 1.2], [0.59, 5.41, 7.14], [12.93, 6.86, 12.48], [14.18, 13.08, 0.18], [8.14, 1.17, 9.61], [7.39, 9.3, 8.59], [4.79, 6.63, 5.19], [11.98, 11.17, 5.06], [0.91, 11.69, 8.1], [10.21, 0.82, 5.63], [12.63, 1.43, 9.06], [0.38, 9.04, 0.05], [11.97, 10.68, 10.07], [2.82, 8.7, 3.82], [3.47, 3.98, 2.08]], "Te": [[12.07, 11.12, 13.55], [12.61, 8.84, 2.25], [5.2, 4.17, 13.52], [5.82, 8.96, 2.19], [10.66, 8.18, 11.07], [1.25, 2.85, 12.25], [2.07, 11.23, 12.13], [8.67, 2.25, 13.82], [13.58, 3.36, 1.81], [9.76, 3.21, 10.67], [7.61, 4.94, 2.37], [0.19, 9.17, 9.69], [9.21, 8.06, 4.07], [4.56, 9.27, 9.54], [10.6, 9.97, 7.48], [2.18, 1.34, 1.91], [9.53, 11.39, 2.55], [1.41, 10.96, 2.22], [8.32, 12.49, 4.9], [0.32, 9.88, 5.79], [2.09, 6.9, 1.03], [12.97, 5.09, 10.12], [13.28, 13.57, 2.95], [2.92, 6.58, 11.44], [12.03, 13.47, 7.01], [2.47, 13.76, 5.64], [3.34, 6.53, 7.77], [0.79, 2.1, 7.69], [10.7, 5.77, 14.22], [12.06, 3.1, 6.13], [7.35, 8.54, 12.74], [6.32, 9.12, 5.85], [13.99, 13.7, 10.8], [2.9, 3.53, 4.99], [7.3, 12.34, 8.18], [6.88, 6.09, 9.94], [11.96, 0.9, 13.73], [0.65, 6.04, 4.22], [9.2, 12.99, 11.14]]}}, "density": {"method": "The volume that VASP's r²SCAN+rVV10 gave after the learned potential's quench.", "known_error": "It was about 4% under the measured density in 32 chalcogenide glasses and films.", "g_per_cm3": 4.58}, "thermal_conductivity": {"method": "Calculated by the harmonic theory of Allen and Feldman, in r²SCAN+rVV10 without spin, by our plane-wave PAW DFT code. That relaxed the cell's atoms again at its volume, to 0.003 eV/Å, and found its force constants by perturbation theory, at 300 eV and Γ. They were interpolated to 4×4×4 wavevectors. The long-ranged forces of the Born charges are left out in this cell, where the filled and empty levels at that k-point, which may be a defect's, lie within 0.5 eV, and the levels there are smeared by 0.05 eV. A mode's diffusivity sums its couplings to the others by the heat flux, and we gave that sum's delta function a Gaussian's standard deviation of 0.43 meV, which is four spacings of the lower half of the modes. The modes have Bose–Einstein statistics, and the structure is frozen at every temperature. Anharmonicity, the long free paths of sound waves, any electrons' heat and a film's interfaces are left out.", "known_error": "It usually reads low, and it failed its check on changes. For about 35 chalcogenide glasses and films at room temperature, it gave a median of about 0.75 of the measured value, and 0.6 to 1.15 for eight in ten. Most bulk selenides read about 0.7, as did Ge₂Sb₂Te₅, the best-measured film, while one laboratory's films and two Te-rich glasses mostly read high. It followed the changes among bulk Ge–Ga–Se glasses, but among like tellurides it did worse than assuming none. Other temperatures are unchecked, and many such glasses soften or crystallise below 600 K.", "cautions": ["Some of these results are doubtful; see the notes after them."], "at_300_k_w_per_m_k": 0.167, "along_x_y_and_z_at_300_k_w_per_m_k": [0.149, 0.153, 0.201], "by_temperature_w_per_m_k": {"100 K": 0.145, "150 K": 0.157, "200 K": 0.162, "250 K": 0.166, "300 K": 0.167, "400 K": 0.17, "500 K": 0.171, "600 K": 0.171}, "notes_on_the_results": {"cautions": ["In this cell, some interpolated modes away from Γ are imaginary, and are left out."]}}, "run_times": ["r²SCAN+rVV10 relaxation, perturbation theory and Allen–Feldman sums in our DFT code (100 atoms): 661 s on 16 vCPUs (AMD EPYC)."]}